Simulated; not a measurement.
{"material": "Rh(001) on LaInO₃(100) (orthorhombic perovskite structure)", "family": "metal films on oxides and halides", "design": {"metal": "Rh(001)", "substrate": "LaInO3(100)"}, "interface": "Rh(001) on LaInO₃(100) (orthorhombic perovskite structure)", "metal_structure": "fcc", "model": "A clean film on a clean face, at 0 K. It is strained to a common cell with at least six of its atoms to a layer, and never to a smaller one or a multiple of that, even where the two lattices match, so it usually meets the face at many different sites. The work of adhesion is the work to part them, or twice the metal's surface energy if that is less. The contact angle follows from it by the Young–Dupré equation.", "method": "r²SCAN+rVV10 with PAW at 450 eV, in the DFT code. The learned potential PET-MAD searched for the face's reconstruction and the film's placing, and DFT relaxed the lowest that it found, with the ceramic's lower half held and the film's outer layers rigid. There is no dipole correction. Each material's crystal and surface energy, and an insulator's band edges, were calculated once beforehand, and aren't among this design's timed runs.", "check_against_measurements": {"summary": "The work of adhesion was compared with published wetting, mostly read at second hand (Harding 1970, Ogino 1973, Li 1992, Gladkikh 2015, and others). Nearly all is of liquid drops, whose works were divided by 0.78, the median ratio of the liquids' measured tensions to the calculated surface energies. On 46 pairs, changes were 0.73 J/m² off, against 0.84 for predicting none, but changes of substrate alone were no better than predicting none, and Fe, Co and Ni on silica came out about 1 J/m² too low. So the least change is supported only for a change of metal. A single contact angle, fitted to all pairs, does better, at 0.60. Pairs that reacted in the laboratory were left out, though some are allowed here, such as Ti on MgO. The angle was not scored, and the height and the barrier are unchecked. Three pairs that were found later, on Y₂O₃ and BaTiO₃, were missed by 0.4 to 0.6 J/m², and leave those figures nearly as they are. Only 16 of the listed crystals were compared, so the rest are unchecked, as are films of Sb, Bi and compounds.", "properties": {"work of adhesion": {"bar": "missed, with an error in a change of 0.73 J/m² where at most 0.45 was allowed, and 73% of signs right where 80% were needed", "least_change_taken_as_resolved": "0.8 J/m²"}}, "failed": {"a work of adhesion's change between two substrates": "an error in a change of 0.68 J/m², against a bar of 0.45 and 0.60 for predicting no change"}}, "work_of_adhesion_J_per_m2": 2.09, "work_to_part_J_per_m2": 2.09, "work_to_part_before_sides_relax_J_per_m2": 3.27, "work_to_part_by_PET_MAD_J_per_m2": 1.47, "given_back_as_sides_relax_J_per_m2": {"film": 0.08, "ceramic": 1.11}, "contact_angle_degrees": 109, "metal_surface_energy_J_per_m2": 3.08, "ceramic_surface_energy_mean_of_both_faces_J_per_m2": 1.37, "first_layer_above_highest_ceramic_atom_angstrom": 1.51, "first_layer_to_nearest_ceramic_atom": {"Rh–O": {"least_angstrom": 1.99, "mean_angstrom": 2.45, "film_atoms": 13, "film_atoms_near_the_least": 8, "near_means_within_angstrom": 0.35}, "Rh–La": {"least_angstrom": 2.89, "mean_angstrom": 3.51, "film_atoms": 13, "film_atoms_near_the_least": 4, "near_means_within_angstrom": 0.35}, "Rh–In": {"least_angstrom": 2.64, "mean_angstrom": 3.2, "film_atoms": 13, "film_atoms_near_the_least": 6, "near_means_within_angstrom": 0.35}}, "in_the_top_angstrom_of_a_cell_of_the_bare_face": "3 O, 1 La and 2 In", "area_angstrom2": 94.0, "film_principal_strains": [0.0556, -0.0455], "angle_as_laid_between_film_shortest_in_plane_bond_and_face_shortest_repeat_degrees": 13.5, "k_mesh": [3, 2, 1], "electron_barrier_with_HSE06_edges_eV": 1.75, "ceramic_HSE06_gap_on_its_mesh_eV": 4.39, "barrier_range_over_the_middle_atoms_eV": 0.8, "barrier_definition": "The bulk's HSE06 conduction edge, lined up on the electrostatic potential at the slab's middle atoms, less the slab's r²SCAN+rVV10 Fermi level. The range is the span of those atoms' line-ups. That span is between single sites of a thin, relaxed slab, and isn't the mean's error. In 173 test designs the innermost atoms alone moved the mean by at most about 0.25 eV.", "bulk_HSE06_and_r2SCAN_edges_seconds_on_16_CPUs": 162, "crystals": ["LaInO₃ is indexed in Pnma, with a = 5.934 Å, b = 8.219 Å, c = 5.718 Å, as DFT relaxed it. It started from the Crystallography Open Database's entry 2013696, which PET-MAD relaxed first."], "structure_relaxed_by_PET_MAD": {"cell_angstrom": [[-8.219, 0.0, 0.0], [0.0, -11.435, 0.0], [0.0, 0.0, 29.141]], "elements": ["O", "O", "O", "O", "La", "La", "O", "O", "In", "In", "In", "In", "O", "O", "La", "La", "O", "O", "O", "O", "O", "O", "O", "O", "La", "La", "O", "O", "In", "In", "In", "In", "O", "O", "La", "La", "O", "O", "O", "O", "O", "O", "O", "O", "La", "La", "O", "O", "In", "In", "In", "In", "O", "O", "La", "La", "O", "O", "O", "O", "O", "O", "O", "O", "La", "La", "O", "O", "In", "In", "In", "In", "O", "O", "La", "La", "O", "O", "O", "O", "Rh", "Rh", "Rh", "Rh", "Rh", "Rh", "Rh", "Rh", "Rh", "Rh", "Rh", "Rh", "Rh", "Rh", "Rh", "Rh", "Rh", "Rh", "Rh", "Rh", "Rh", "Rh", "Rh", "Rh", "Rh", "Rh", "Rh", "Rh", "Rh", "Rh", "Rh", "Rh", "Rh", "Rh", "Rh", "Rh", "Rh", "Rh", "Rh", "Rh", "Rh", "Rh", "Rh", "Rh", "Rh", "Rh", "Rh", "Rh", "Rh", "Rh", "Rh", "Rh"], "positions_angstrom": [[-4.254, -3.768, 5.5], [-4.254, -9.486, 5.5], [-8.079, -3.768, 5.5], [-8.079, -9.486, 5.5], [-2.056, -2.99, 6.146], [-2.056, -8.707, 6.146], [-6.166, -0.647, 6.036], [-6.166, -6.365, 6.036], [-8.105, -5.63, 6.436], [-8.105, -11.347, 6.436], [-4.227, -5.63, 6.436], [-4.227, -11.347, 6.436], [-2.057, -5.319, 6.503], [-2.057, -11.037, 6.503], [-6.167, -2.917, 6.546], [-6.167, -8.635, 6.546], [-3.632, -1.688, 7.494], [-3.632, -7.406, 7.494], [-0.48, -1.688, 7.493], [-0.48, -7.405, 7.493], [-4.57, -4.656, 8.282], [-4.57, -10.374, 8.282], [-7.757, -4.654, 8.28], [-7.757, -10.372, 8.28], [-2.056, -0.124, 8.975], [-2.056, -5.841, 8.975], [-6.165, -2.184, 9.017], [-6.165, -7.902, 9.017], [-8.184, -2.834, 9.302], [-8.184, -8.552, 9.302], [-4.146, -2.834, 9.303], [-4.146, -8.552, 9.303], [-2.055, -3.458, 9.425], [-2.055, -9.176, 9.425], [-6.165, -5.626, 9.75], [-6.165, -11.344, 9.75], [-3.622, -1.119, 10.513], [-3.622, -6.837, 10.513], [-0.487, -1.119, 10.513], [-0.487, -6.837, 10.513], [-4.581, -3.943, 11.111], [-4.585, -9.658, 11.158], [-7.764, -3.938, 11.122], [-7.699, -9.678, 11.122], [-2.048, -2.702, 11.945], [-2.068, -8.499, 12.17], [-6.15, -0.614, 12.165], [-6.166, -6.261, 12.19], [-0.046, -5.672, 12.275], [-0.0, -11.411, 12.288], [-4.082, -5.681, 12.271], [-4.092, -11.42, 12.291], [-2.065, -5.01, 12.562], [-2.046, -10.829, 12.452], [-6.164, -2.972, 12.631], [-6.166, -8.65, 12.684], [-3.563, -1.695, 13.556], [-3.715, -7.322, 13.632], [-0.52, -1.707, 13.509], [-0.378, -7.398, 13.469], [-4.567, -4.47, 14.014], [-4.524, -10.256, 14.087], [-7.785, -4.456, 14.054], [-7.707, -10.198, 14.012], [-2.073, -0.025, 14.883], [-2.133, -5.745, 14.917], [-6.132, -2.28, 14.92], [-6.157, -8.114, 15.088], [0.018, -2.797, 15.361], [-0.078, -8.551, 15.382], [-4.095, -2.896, 15.371], [-4.032, -8.665, 15.502], [-2.014, -3.46, 15.732], [-2.037, -9.128, 14.833], [-6.206, -5.789, 15.246], [-6.161, -0.006, 15.318], [-3.859, -1.006, 16.415], [-4.037, -5.761, 16.428], [-0.169, -0.71, 16.073], [-0.288, -6.448, 16.133], [-11.973, -7.154, 17.824], [-9.348, -6.312, 17.975], [-6.895, -5.309, 18.1], [-12.625, -4.371, 17.822], [-11.349, -9.718, 17.986], [-8.791, -8.923, 18.018], [-6.301, -7.992, 17.988], [-10.724, -12.315, 18.0], [-8.175, -11.51, 17.956], [-13.861, -10.576, 18.074], [-10.049, -3.603, 17.857], [-7.522, -14.175, 18.015], [-13.256, -13.236, 17.996], [-13.528, -6.236, 19.856], [-11.002, -5.354, 19.777], [-8.527, -4.432, 19.848], [-5.91, -3.577, 19.812], [-12.904, -8.809, 19.841], [-10.396, -7.946, 19.815], [-7.831, -7.138, 19.878], [-12.28, -11.481, 19.887], [-9.772, -10.66, 19.846], [-7.252, -9.79, 19.868], [-11.638, -14.203, 19.826], [-9.156, -13.279, 19.812], [-6.598, -12.374, 19.855], [-11.967, -7.108, 21.747], [-9.438, -6.229, 21.747], [-6.909, -5.349, 21.747], [-12.599, -4.469, 21.747], [-11.334, -9.747, 21.747], [-8.805, -8.868, 21.747], [-6.276, -7.988, 21.747], [-10.702, -12.386, 21.747], [-8.173, -11.506, 21.747], [-13.863, -10.627, 21.747], [-10.07, -3.59, 21.747], [-7.541, -14.145, 21.747], [-13.231, -13.266, 21.747], [-13.547, -6.229, 23.641], [-11.018, -5.349, 23.641], [-8.489, -4.469, 23.641], [-5.96, -3.59, 23.641], [-12.915, -8.868, 23.641], [-10.386, -7.988, 23.641], [-7.857, -7.108, 23.641], [-12.283, -11.506, 23.641], [-9.754, -10.627, 23.641], [-7.225, -9.747, 23.641], [-11.65, -14.145, 23.641], [-9.122, -13.266, 23.641], [-6.593, -12.386, 23.641]]}, "structure_relaxed_by_DFT": {"cell_angstrom": [[-8.219, 0.0, 0.0], [0.0, -11.435, 0.0], [0.0, 0.0, 29.141]], "elements": ["O", "O", "O", "O", "La", "La", "O", "O", "In", "In", "In", "In", "O", "O", "La", "La", "O", "O", "O", "O", "O", "O", "O", "O", "La", "La", "O", "O", "In", "In", "In", "In", "O", "O", "La", "La", "O", "O", "O", "O", "O", "O", "O", "O", "La", "La", "O", "O", "In", "In", "In", "In", "O", "O", "La", "La", "O", "O", "O", "O", "O", "O", "O", "O", "La", "La", "O", "O", "In", "In", "In", "In", "O", "O", "La", "La", "O", "O", "O", "O", "Rh", "Rh", "Rh", "Rh", "Rh", "Rh", "Rh", "Rh", "Rh", "Rh", "Rh", "Rh", "Rh", "Rh", "Rh", "Rh", "Rh", "Rh", "Rh", "Rh", "Rh", "Rh", "Rh", "Rh", "Rh", "Rh", "Rh", "Rh", "Rh", "Rh", "Rh", "Rh", "Rh", "Rh", "Rh", "Rh", "Rh", "Rh", "Rh", "Rh", "Rh", "Rh", "Rh", "Rh", "Rh", "Rh", "Rh", "Rh", "Rh", "Rh", "Rh", "Rh"], "positions_angstrom": [[-4.254, -3.768, 5.5], [-4.254, -9.486, 5.5], [-8.079, -3.768, 5.5], [-8.079, -9.486, 5.5], [-2.056, -2.99, 6.146], [-2.056, -8.707, 6.146], [-6.166, -0.647, 6.036], [-6.166, -6.365, 6.036], [-8.105, -5.63, 6.436], [-8.105, -11.347, 6.436], [-4.227, -5.63, 6.436], [-4.227, -11.347, 6.436], [-2.057, -5.319, 6.503], [-2.057, -11.037, 6.503], [-6.167, -2.917, 6.546], [-6.167, -8.635, 6.546], [-3.632, -1.688, 7.494], [-3.632, -7.406, 7.494], [-0.48, -1.688, 7.493], [-0.48, -7.405, 7.493], [-4.57, -4.656, 8.282], [-4.57, -10.374, 8.282], [-7.757, -4.654, 8.28], [-7.757, -10.372, 8.28], [-2.056, -0.124, 8.975], [-2.056, -5.841, 8.975], [-6.165, -2.184, 9.017], [-6.165, -7.902, 9.017], [-8.184, -2.834, 9.302], [-8.184, -8.552, 9.302], [-4.146, -2.834, 9.303], [-4.146, -8.552, 9.303], [-2.055, -3.458, 9.425], [-2.055, -9.176, 9.425], [-6.165, -5.626, 9.75], [-6.165, -11.344, 9.75], [-3.622, -1.119, 10.513], [-3.622, -6.837, 10.513], [-0.487, -1.119, 10.513], [-0.487, -6.837, 10.513], [-4.582, -3.955, 11.1], [-4.577, -9.643, 11.162], [-7.752, -3.953, 11.103], [-7.726, -9.649, 11.142], [-2.059, -2.708, 11.939], [-2.061, -8.512, 12.176], [-6.162, -0.583, 12.15], [-6.168, -6.278, 12.236], [-0.048, -5.673, 12.26], [-0.017, -11.409, 12.28], [-4.063, -5.686, 12.254], [-4.095, -11.422, 12.273], [-2.057, -5.019, 12.563], [-2.057, -10.828, 12.415], [-6.167, -2.938, 12.581], [-6.153, -8.679, 12.674], [-3.588, -1.69, 13.526], [-3.729, -7.299, 13.655], [-0.539, -1.696, 13.485], [-0.398, -7.295, 13.628], [-4.554, -4.449, 13.956], [-4.542, -10.244, 14.047], [-7.789, -4.436, 13.997], [-7.71, -10.186, 13.983], [-2.114, -0.067, 14.845], [-2.058, -5.729, 14.915], [-6.151, -2.284, 14.881], [-6.166, -8.163, 15.149], [0.013, -2.812, 15.331], [-0.102, -8.621, 15.398], [-4.131, -2.926, 15.354], [-4.003, -8.667, 15.473], [-2.04, -3.44, 15.664], [-2.052, -9.159, 14.73], [-6.163, -5.829, 15.06], [-6.166, -0.003, 15.273], [-3.93, -1.027, 16.356], [-4.061, -5.783, 16.352], [-0.187, -0.717, 16.029], [-0.078, -5.98, 16.392], [-12.123, -7.16, 17.805], [-9.568, -6.355, 17.91], [-7.06, -5.292, 17.9], [-12.733, -4.407, 17.78], [-11.511, -9.738, 17.937], [-8.95, -8.923, 17.95], [-6.431, -8.04, 17.872], [-10.836, -12.314, 17.938], [-8.31, -11.495, 17.9], [-14.005, -10.602, 18.015], [-10.175, -3.553, 17.827], [-7.667, -14.166, 17.992], [-13.381, -13.273, 17.91], [-13.715, -6.247, 19.767], [-11.138, -5.365, 19.741], [-8.647, -4.449, 19.795], [-6.065, -3.636, 19.729], [-13.047, -8.807, 19.78], [-10.531, -7.955, 19.758], [-7.98, -7.168, 19.802], [-12.422, -11.498, 19.816], [-9.917, -10.659, 19.776], [-7.394, -9.793, 19.794], [-11.792, -14.223, 19.768], [-9.305, -13.288, 19.767], [-6.729, -12.403, 19.789], [-12.111, -7.123, 21.674], [-9.582, -6.243, 21.674], [-7.053, -5.363, 21.674], [-12.743, -4.484, 21.674], [-11.479, -9.762, 21.674], [-8.95, -8.882, 21.674], [-6.421, -8.002, 21.674], [-10.846, -12.401, 21.674], [-8.317, -11.521, 21.674], [-14.008, -10.641, 21.674], [-10.214, -3.604, 21.674], [-7.685, -14.16, 21.674], [-13.375, -13.28, 21.674], [-13.691, -6.243, 23.568], [-11.162, -5.363, 23.568], [-8.634, -4.484, 23.568], [-6.104, -3.604, 23.568], [-13.059, -8.882, 23.568], [-10.53, -8.002, 23.568], [-8.001, -7.123, 23.568], [-12.427, -11.521, 23.568], [-9.898, -10.641, 23.568], [-7.369, -9.762, 23.568], [-11.795, -14.16, 23.568], [-9.266, -13.28, 23.568], [-6.737, -12.401, 23.568]]}, "notes_on_the_results": {"warnings": ["The ceramic's top, from which the height is taken, is at its highest O, and 0.24 Å above the bare face's. Of the atoms in its outer 1 Å, 3 of 7 O have risen by 0.20 to 0.25 Å, 4 of 4 In have risen by 0.12 to 0.27 Å, 2 of 7 O have sunk by 0.11 to 0.87 Å and 2 of 2 La have sunk by 0.23 to 0.44 Å. The rest have kept their heights within 0.1 Å."]}, "run_times": ["search of a film's placings with PET-MAD (132 atoms): 128 s on 16 vCPUs (AMD EPYC).", "r²SCAN+rVV10 relaxation of a slab, 5 runs (52 to 132 atoms): 31 to 803 s each on 16 vCPUs (AMD EPYC, Intel Xeon).", "r²SCAN+rVV10 levels of a slab (132 atoms): 113 s on 16 vCPUs (AMD EPYC)."]}